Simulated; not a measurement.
{"formula": "InV(PO4)2", "space_group": "C2/m", "property": "band gap and magnetic moments under pressure", "method": {"name": "r²SCAN+U (U = 1 eV on V), from cells of slightly less and more volume with the shape and atoms relaxed, at 0 K", "program": "dft", "known_error": "In our tests of r²SCAN on nine mostly stiff crystals without moments, the gap's dE/d ln V was on average 1.0 eV from the measured one and its dE/dP 7 meV per GPa, though a soft crystal's error per GPa can be many times that, and those tests say nothing of a magnet's slopes."}, "notes": ["The remaining notes are on the crystal's structure and ground state.", "In our tests on oxides, the gap in r²SCAN with a U missed measured ones by 0.5 eV on average, and was about as often too wide as too narrow.", "r²SCAN+U can choose the wrong magnetic order, or give one to a crystal that really has none."], "caution": "Some of these results are doubtful; see the notes after them.", "structure": {"cell": {"a": 7.902, "b": 5.276, "c": 6.592, "beta": 89.67}, "sites": [["In", "2a", 0, 0, 0], ["V", "2c", 0, 0, 0.5], ["P", "4i", 0.3521, 0, 0.2575], ["O", "4i", 0.2394, 0, 0.4448], ["O", "4i", 0.2598, 0, 0.0565], ["O", "8j", 0.0338, 0.2578, 0.736]], "relaxed_in": "r²SCAN+U (U = 1 eV on V)", "starting_structure": "a guess, made by putting other elements into another crystal's structure, and relaxing or resizing it with learned potentials"}, "values": {"gap_slope_with_pressure_meV_per_GPa": 2.8, "gap_slope_with_log_volume_eV": -0.28, "least_direct_gap_slope_with_log_volume_eV": -0.31, "log_moment_slope_with_log_volume": 0.1, "hydrostatic_bulk_modulus_GPa": 103}, "ground_state": {"method": "r²SCAN+U", "program": "dft", "energy_above_hull_meV_per_atom": 0, "band_gap_eV": 1.73, "magnetic_order": "antiferromagnetic"}, "notes_on_the_results": {"notes": ["With 2% less and more volume (steps of 0.02 in ln V), and the shape and atoms relaxed, in the same magnetic order, the pressure changes by +2.13 and −1.98 GPa, which is a bulk modulus of 103 GPa. Each 1% of volume changes a by 0.49%, b by 0.09% and c by 0.41%, and the angles too.", "The r²SCAN+U gap changes by +5 meV when squeezed and by −6 meV when stretched, so dE/d ln V is −0.28 eV and dE/dP is 2.8 meV per GPa.", "The least direct gap changes by +6 meV when squeezed and by −6 meV when stretched, so its dE/d ln V is −0.31 eV and its dE/dP is 3.0 meV per GPa.", "The integral of the spin density's size, which is 0.18 μB per atom, changes by −0.20% when squeezed and by +0.21% when stretched, so d ln m/d ln V is 0.10.", "A slope of under 1 eV in the volume is within the method's error, so even its sign is unsure."]}, "run_times": {"this_property": ["r²SCAN+U relaxation in a fixed cell, 9 runs (24 atoms, 160 k-points, spin-polarised): from 63 s (2 steps) to 2.3 min (4 steps) on 16 vCPUs (AMD EPYC), summing to 17 min.", "r²SCAN+U single point with band energies, 3 runs (24 atoms, 160 k-points, bands at 84 k-points, spin-polarised): 32 to 43 s each on 16 vCPUs (AMD EPYC), summing to 1.9 min.", "Together these used 5.0 vCPU-hours."]}}